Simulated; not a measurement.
{"formula": "MgIrAl2", "space_group": "Cmcm", "property": "Bader charges", "method": {"name": "r²SCAN, with Bader's analysis of the density", "program": "our DFT code", "known_error": "In our tests on over 100 crystals, our DFT code's and VASP's mean charges of an element differed by 0.01 e in the median, and by about 0.3 e at most, in perchlorates, where our DFT code's match a calculation with all the electrons."}, "notes": ["A Bader charge is not an oxidation state: in a salt it's usually smaller, and in an alloy it also counts how the atoms share the space.", "Our own script averages the atoms' charges, and gives any maximum of the density on a bond between two like atoms of a non-metal or metalloid to those atoms.", "Electrons between the atoms, as in an electride, count as an atom's unless the density has a maximum there.", "The values leave out spin–orbit coupling."], "structure": {"cell": {"a": 3.958, "b": 9.354, "c": 7.329}, "sites": [["Mg", "4c", 0, 0.0591, 0.25], ["Ir", "4c", 0, 0.7736, 0.25], ["Al", "8f", 0, 0.3485, 0.057]], "relaxed_in": "r²SCAN", "starting_structure": "a calculated one from the Alexandria database"}, "values": {"mean_charges_e": {"Mg": 1.6, "Ir": -4.45, "Al": 1.43}, "mean_basin_volumes_Å3": {"Mg": 6.3, "Ir": 39.9, "Al": 10.8}}, "ground_state": {"method": "r²SCAN", "program": "our DFT code", "energy_above_hull_meV_per_atom": 58, "magnetic_order": "none"}, "run_times": {"this_property": ["Our DFT code, r²SCAN single point with Bader charges (8 atoms, 800 k-points): 29 s on 4 vCPUs (AMD EPYC)."]}}